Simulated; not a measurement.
{"formula": "Ba3Ga2Al3", "space_group": "P6_3/mmc", "property": "Bader charges", "method": {"name": "r²SCAN, with Bader's analysis of the density", "program": "our DFT code", "known_error": "In our tests on over 100 crystals, our DFT code's and VASP's mean charges of an element differed by 0.01 e in the median, and by about 0.3 e at most, in perchlorates, where our DFT code's match a calculation with all the electrons."}, "notes": ["Sites are numbered by element in the order of the structure's list, and are given only where an element's atoms differ by 0.05 e or more.", "A Bader charge is not an oxidation state: in a salt it's usually smaller, and in an alloy it also counts how the atoms share the space.", "Our own script averages the atoms' charges, and gives any maximum of the density on a bond between two like atoms of a non-metal or metalloid to those atoms.", "Electrons between the atoms, as in an electride, count as an atom's unless the density has a maximum there."], "values": {"mean_charges_e": {"Ba": 1.08, "Ga": -1.56, "Al": -0.04}, "charges_of_unlike_sites_e": {"Ba1": 1.18, "Ba2": 1.03}, "mean_basin_volumes_Å3": {"Ba": 29.3, "Ga": 35.0, "Al": 22.5}}, "structure": {"cell": {"a": 5.917, "c": 14.867}, "sites": [["Ba", "2a", 0, 0, 0], ["Ba", "4f", "1/3", "2/3", 0.1228], ["Ga", "4f", "1/3", "2/3", 0.6133], ["Al", "6h", 0.8388, 0.6776, 0.25]], "relaxed_in": "r²SCAN", "starting_structure": "a calculated one from the Materials Project"}, "ground_state": {"method": "r²SCAN", "program": "our DFT code", "energy_above_hull_meV_per_atom": 0, "magnetic_order": "none"}, "run_times": {"this_property": ["Our DFT code, r²SCAN single point with Bader charges (16 atoms, 324 k-points): 8 s on 16 vCPUs (AMD EPYC)."]}}